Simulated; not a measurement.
{"reaction": "[Co(NH₃)₄(H₂O)₂]²⁺ + NH₃ ⇌ [Co(NH₃)₅(H₂O)]²⁺ + H₂O", "what": "Binding of NH₃, to give Co(II) with 5 × ammonia, at a net charge of +2", "ligand": {"name": "ammonia", "as_a_neutral_molecule": "NH₃", "SMILES_without_its_movable_protons,_and_with_its_donors_numbered": "[NH3:1]"}, "about": "An equilibrium in water at 25 °C and infinite dilution, of the sort that decides what wet etches, cleans and polishes dissolve and keep in solution. A complex here has one central atom, and is given in its lowest form found, with whatever number of bound waters that has. Ions and ligands are crossed to fill series, so many of these species would really precipitate, polymerise or react further, or form too slowly to be seen, and none of that is considered.", "series": ["Binding of NH₃, to give M(II) with 5 × ammonia, at a net charge of +2", "Binding of L, with a charge of 0, to give Co(II) with 5 × L, at a net charge of +2", "Binding of NH₃, to give Co(II) with n × ammonia, at a net charge of +2"], "method": {"solvent": "There are two models of the water, both inside a continuum. The fuller one gives each solute 12 explicit outer waters, beyond any that are bound to its centre. The other has no outer waters. The continuum has no hydrogen bonds, and hydrates small or highly charged ions too weakly, so without outer waters a reaction that neutralises charge is often too favourable by many powers of ten.", "structures": "The learned potential OrbMol-v2, with a cheap continuum and corrections from DFT, searched the number of bound waters, the donors, the protons' places, the shape and the conformation. The lowest forms were then relaxed in B3LYP-D4 by PySCF, in C-PCM water with SMD's radii, with def2-SVP on H to F, def2-TZVP on heavier atoms (less the main groups' f functions), and diffuse functions on N, chalcogens and halogens. They were ranked by their free energy in ωB97M-V, the main method, less 8 kJ/mol for each bound water, which is our estimate of its gain from outer waters. The lowest was given outer waters, as were any close second and any likely form with one or two more bound waters, which may last only among outer ones. The lowest of those was then taken, by that method and the potential's vibrations, or by DFT's own where those were in doubt. It's used in every method. The model with no outer waters uses the form from which that cluster was begun, which needn't be its own lowest. Except under its clusters, a species is described below as it is with no outer waters.", "outer_waters": "The learned potential searched about 250 arrangements of the outer waters on that form, and B3LYP-D4 relaxed the whole of the likeliest cluster in which the solute keeps its protons and ligands. Its vibrations are from one-sided differences of DFT's forces, less the potential's estimate of their anharmonic error. A solute X has the chemical potential of X(H₂O)₁₂, less that of (H₂O)₁₂ at a twelfth of the liquid's concentration. One minimum so stands for the liquid's many arrangements. Bound waters may come off as it relaxes, which leaves more than 12 outer ones, and those further ones are subtracted at water's own chemical potential. The solute's conformation isn't searched again among the waters, so it may keep an inner hydrogen bond that they would really open. A free ligand, or an ion with only water's ligands, usually has the mean of two or three independent searches. Any CCSD(T) value with outer waters is ωB97M-V's, plus what CCSD(T) changes in the reaction without them, in which each proton is for this counted as H₃O⁺ less H₂O. There is none if a species has another form among the waters.", "free_energies": "All methods share the terms for nuclear motion: a rigid rotor with B3LYP-D4's unscaled harmonic vibrations, from differences of its forces, with Grimme's free-rotor entropy for modes under about 100 cm⁻¹. Small imaginary wavenumbers, which waters' nearly free turns often give, count as real. The terms include the spin's multiplicity and the symmetry number, which for a complex and its clusters is that of its donors on the nearest ideal polyhedron, halved if it's chiral and its ligand isn't. A linear complex has the whole molecule's, if that is larger. Other forms, conformers and orbital degeneracy aren't counted. Solutes are at 1 mol/L, and water is the pure liquid.", "energies": "Final energies are single points by PySCF, in the def2-TZVPD basis with density fitting, in SMD's continuum of water at 25 °C, with SMD18's radii for Br and I and at least 2 Å for each metal. Elements past Kr have def2's scalar-relativistic core potentials, and there is no other relativity, no spin–orbit coupling and no counterpoise correction. The second continuum is C-PCM, with 1.2 times the van der Waals radii (1.32 Å for H, and at least 2.4 Å for metals) and no surface tensions. The values in a vacuum are on the same structures. There most ions with two or more negative charges don't bind their last electrons, which only the basis holds in. Open shells are unrestricted. Several fillings of the centre's open shell were tried where its levels lie close.", "water": "With outer waters, a water molecule's chemical potential is the step from (H₂O)₁₂ to (H₂O)₁₃, by the means of about 16 searches of each. Without them, it's that of one molecule in the continuum, at 55.34 mol/L.", "properties": "Charges, spins and Wiberg's bond orders are of ωB97M-V's orbitals in SMD, in intrinsic atomic orbitals that are built on the free atoms' Hartree–Fock orbitals. The frontier levels are that calculation's too, where the lowest empty one is often a diffuse state, and the dipole is about the centre of mass.", "tests": "Of 464 species that were searched again with twice the starts, 13 came out over 14 kJ/mol lower with outer waters, which is 2.5 powers of ten in a constant, and 13 as much higher. The largest fall was 25 kJ/mol. Of 925 searches of outer waters on ions that had several, 1 ended over 25 kJ/mol above their middle one, or the lower of two. Such a stray is left out, but wouldn't be noticed in a complex with a ligand, which nearly always has only one. In 189 reactions with no outer waters, ωB97M-V/def2-QZVPPD was 2.9 kJ/mol from the main method on average (4.2% of their free energies' mean size). In 189 reactions with no outer waters, ωB97M-V by Psi4 was 0.9 kJ/mol from the main method on average (1.3% of their free energies' mean size).", "runs": "The runs below include those on rival forms, whose warnings needn't apply to the forms that are used."}, "results": [{"model": "with 12 outer waters", "equation": "[Co(NH₃)₄(H₂O)₂]²⁺ + NH₃ ⇌ [Co(NH₃)₅(H₂O)]²⁺ + H₂O", "known_error": "Against 553 binding constants that were measured, or follow from measured constants, ωB97M-V's values with 12 outer waters were 2.5 powers of ten off on average (50% of their mean size), with a mean error of +1.8. The other methods' average misses were: PBE0-D3(BJ) 3.3, r²SCAN-D4 2.9, CCSD(T) 2.5 (on 131). Between like-charged cases that differ only in the ion or the ligand, the 2741 changes were off by 67% of their measured mean size, and 92% of the 1754 of a power of ten or more had the right sign. Within one oxidation state, the 2708 changes were off by 67% of their measured mean size, and 92% of the 1736 of a power of ten or more had the right sign. The check of ωB97M-V, whose marks were 2 powers of ten, 50% and 85%, was missed. For the 270 with a ligand that we class, like this one, as binding by one donor, the mean error was +0.3, with a standard deviation of 1.9. For the 78 with this case's charges, the mean error was +2.4, with a standard deviation of 1.8. For the 52 with this ion, the mean error was +2.8, with a standard deviation of 2.4. For the 23 with this ligand, the mean error was +1.3, with a standard deviation of 1.1.", "scatter": "Independent searches of one solute's outer waters scatter by about 6 kJ/mol, which here is a standard deviation of about 1.5 in the value.", "log₁₀ K of binding": {"ωB97M-V": 0.7, "PBE0-D3(BJ)": 0.6, "r²SCAN-D4": 0.2}, "agreement": "The 3 methods agree in sign, and span 0.5. They share the structures and the model of the water, whose errors aren't in that spread."}, {"model": "with no outer waters", "equation": "[Co(NH₃)₄(H₂O)₂]²⁺ + NH₃ ⇌ [Co(NH₃)₅(H₂O)]²⁺ + H₂O", "known_error": "Against 553 binding constants that were measured, or follow from measured constants, ωB97M-V's values with no outer waters were 9.3 powers of ten off on average (185% of their mean size), with a mean error of +9.3. The other methods' average misses were: PBE0-D3(BJ) 10.0, r²SCAN-D4 10.1, LC-ωPBE-D3(BJ) 10.4, CCSD(T) 9.1 (on 188). Between like-charged cases that differ only in the ion or the ligand, the 2741 changes were off by 121% of their measured mean size, and 93% of the 1754 of a power of ten or more had the right sign. Within one oxidation state, the 2708 changes were off by 120% of their measured mean size, and 93% of the 1736 of a power of ten or more had the right sign. The check of ωB97M-V, whose marks were 2 powers of ten, 50% and 85%, was missed. For the 270 with a ligand that we class, like this one, as binding by one donor, the mean error was +6.9, with a standard deviation of 5.1. For the 78 with this case's charges, the mean error was +4.3, with a standard deviation of 3.5. For the 52 with this ion, the mean error was +7.8, with a standard deviation of 5.1. For the 23 with this ligand, the mean error was +3.0, with a standard deviation of 1.5.", "log₁₀ K of binding": {"ωB97M-V": 2.8, "PBE0-D3(BJ)": 3.4, "r²SCAN-D4": 3.0, "LC-ωPBE-D3(BJ)": 3.6}, "agreement": "The 4 methods agree in sign, and span 0.8, or 29% of ωB97M-V's value. They share the structures and the model of the water, whose errors aren't in that spread.", "in_another_continuum": {"ωB97M-V in C-PCM": 2.4}}], "free_energy's_parts_kJ_per_mol": {"ωB97M-V energy in a vacuum": -32.6, "ωB97M-V SMD solvation": 3.8, "B3LYP-D4 nuclear motion, with spin and symmetry": 12.7, "total with no outer waters": -16.1, "ωB97M-V change to the model with outer waters": 12.1, "total with 12 outer waters": -4.1}, "species": [{"species": "[Co(NH₃)₄(H₂O)₂]²⁺", "spin": "quartet", "spins_tried": ["quartet", "doublet"], "ωB97M-V_⟨S²⟩": 3.755, "coordination_number": 6, "shape": "octahedral", "opposite_each_other": ["H₂O and NH₃", "H₂O and NH₃", "NH₃ and NH₃"], "bonds_to_the_centre": [{"donor": "NH₃", "B3LYP-D4_lengths_Å": [2.159, 2.161, 2.162, 2.166], "ωB97M-V_bond_orders": [0.2, 0.2, 0.2, 0.2]}, {"donor": "H₂O", "B3LYP-D4_lengths_Å": [2.212, 2.223], "ωB97M-V_bond_orders": [0.13, 0.12]}], "ωB97M-V_charges_e": {"Co": 1.38, "NH₃, on average": 0.12, "H₂O, on average": 0.07}, "ωB97M-V_spin_on_the_centre": 2.77, "most_positive_proton": {"on": "O", "ωB97M-V_charge_e": 0.428, "B3LYP-D4_bond_length_Å": 0.97}, "ωB97M-V_levels_eV": {"highest filled": -9.404, "lowest empty": 0.564}, "ωB97M-V_dipole_D": 3.21, "ωB97M-V_SMD_solvation_energy_kJ_per_mol": -815.7, "B3LYP-D4_zero_point_energy_kJ_per_mol": 524.0, "symmetry_number": 2, "searched": {"relaxations by the learned potential": 1320, "constitutions ranked by DFT": 20, "forms that DFT began to relax": 35}, "other_forms": [{"form": "[Co(NH₃)₄]²⁺", "spin": "quartet", "shape": "tetrahedral", "donors": {"NH₃": 4}, "free_energy_above_it_with_no_outer_waters_kJ_per_mol": {"ωB97M-V": -1.7, "PBE0-D3(BJ)": -13.3, "r²SCAN-D4": -5.7, "LC-ωPBE-D3(BJ)": -18.4}}, {"form": "[Co(NH₃)₄(H₂O)₂]²⁺", "spin": "doublet", "shape": "octahedral", "donors": {"NH₃": 4, "H₂O": 2}, "free_energy_above_it_with_no_outer_waters_kJ_per_mol": {"ωB97M-V": 31.0, "PBE0-D3(BJ)": 39.1, "r²SCAN-D4": 10.8, "LC-ωPBE-D3(BJ)": 14.8}}], "forms_compared_with_outer_waters": {"about": "Each is from its own search, and as DFT left it. Their free energies are by ωB97M-V and the learned potential's vibrations, and are unsure by about 10 kJ/mol. ", "forms": [{"form": "[Co(NH₃)₄(H₂O)₂]²⁺", "spin": "quartet", "shape": "octahedral", "donors": {"NH₃": 4, "H₂O": 2}, "free_energy_kJ_per_mol": 0}, {"form": "[Co(NH₃)₄(H₂O)₂]²⁺", "spin": "doublet", "shape": "octahedral", "donors": {"NH₃": 4, "H₂O": 2}, "free_energy_kJ_per_mol": 31}, {"form": "[Co(NH₃)₄]²⁺", "spin": "quartet", "shape": "tetrahedral", "donors": {"NH₃": 4}, "free_energy_kJ_per_mol": 37}]}, "its_clusters_with_outer_waters": [{"hydrogen_bonds_given_to_the_outer_waters": 8, "hydrogen_bonds_taken_from_them": 2, "ωB97M-V_charge_on_them_e": 0.27, "B3LYP-D4_bonds_to_the_centre_Å": {"NH₃": [2.15, 2.159, 2.159, 2.182], "H₂O": [2.229, 2.243]}, "ωB97M-V_chemical_potential_less_that_with_no_outer_waters_kJ_per_mol": 5.7}]}, {"species": "NH₃", "spin": "singlet", "most_positive_proton": {"on": "N", "ωB97M-V_charge_e": 0.304, "B3LYP-D4_bond_length_Å": 1.023}, "ωB97M-V_most_negative_donor's_charge_e": -0.91, "ωB97M-V_levels_eV": {"highest filled": -10.225, "lowest empty": 1.528}, "ωB97M-V_dipole_D": 2.06, "ωB97M-V_SMD_solvation_energy_kJ_per_mol": -13.8, "B3LYP-D4_zero_point_energy_kJ_per_mol": 88.7, "symmetry_number": 3, "searched": {"relaxations by the learned potential": 88, "constitutions ranked by DFT": 1, "forms that DFT began to relax": 1}, "its_clusters_with_outer_waters": [{"hydrogen_bonds_given_to_the_outer_waters": 0, "hydrogen_bonds_taken_from_them": 1, "ωB97M-V_charge_on_them_e": -0.11, "ωB97M-V_chemical_potential_less_that_with_no_outer_waters_kJ_per_mol": 13.4}, {"hydrogen_bonds_given_to_the_outer_waters": 0, "hydrogen_bonds_taken_from_them": 1, "ωB97M-V_charge_on_them_e": -0.12, "ωB97M-V_chemical_potential_less_that_with_no_outer_waters_kJ_per_mol": 7.4}, {"hydrogen_bonds_given_to_the_outer_waters": 1, "hydrogen_bonds_taken_from_them": 1, "ωB97M-V_charge_on_them_e": -0.1, "ωB97M-V_chemical_potential_less_that_with_no_outer_waters_kJ_per_mol": 12.0}]}, {"species": "[Co(NH₃)₅(H₂O)]²⁺", "spin": "quartet", "spins_tried": ["quartet", "doublet"], "ωB97M-V_⟨S²⟩": 3.755, "coordination_number": 6, "shape": "octahedral", "opposite_each_other": ["H₂O and NH₃", "NH₃ and NH₃", "NH₃ and NH₃"], "bonds_to_the_centre": [{"donor": "NH₃", "B3LYP-D4_lengths_Å": [2.171, 2.173, 2.175, 2.189, 2.192], "ωB97M-V_bond_orders": [0.19, 0.19, 0.19, 0.19, 0.19]}, {"donor": "H₂O", "B3LYP-D4_lengths_Å": [2.264], "ωB97M-V_bond_orders": [0.11]}], "ωB97M-V_charges_e": {"Co": 1.37, "NH₃, on average": 0.11, "H₂O": 0.07}, "ωB97M-V_spin_on_the_centre": 2.77, "most_positive_proton": {"on": "O", "ωB97M-V_charge_e": 0.425, "B3LYP-D4_bond_length_Å": 0.97}, "ωB97M-V_levels_eV": {"highest filled": -9.09, "lowest empty": 0.657}, "ωB97M-V_dipole_D": 1.88, "ωB97M-V_SMD_solvation_energy_kJ_per_mol": -794.9, "B3LYP-D4_zero_point_energy_kJ_per_mol": 558.8, "symmetry_number": 4, "searched": {"relaxations by the learned potential": 1320, "constitutions ranked by DFT": 14, "forms that DFT began to relax": 28}, "other_forms": [{"form": "[Co(NH₃)₅]²⁺", "spin": "quartet", "shape": "trigonal bipyramidal", "donors": {"NH₃": 5}, "free_energy_above_it_with_no_outer_waters_kJ_per_mol": {"ωB97M-V": 11.7, "PBE0-D3(BJ)": 6.3, "r²SCAN-D4": 10.1, "LC-ωPBE-D3(BJ)": 4.4}}, {"form": "[Co(NH₃)₅(H₂O)]²⁺", "spin": "doublet", "shape": "octahedral", "donors": {"NH₃": 5, "H₂O": 1}, "free_energy_above_it_with_no_outer_waters_kJ_per_mol": {"ωB97M-V": 34.9, "PBE0-D3(BJ)": 43.0, "r²SCAN-D4": 14.9, "LC-ωPBE-D3(BJ)": 19.1}}], "B3LYP-D4_harmonic_wavenumbers_cm⁻¹": "34i 20i 10 31 52 98 105 115 133 137 147 149 162 172 176 205 247 302 328 332 346 376 466 476 483 508 519 534 543 558 562 565 580 1180 1181 1184 1186 1191 1584 1588 1590 1590 1590 1592 1592 1593 1594 1595 1597 3452 3453 3453 3454 3455 3564 3565 3565 3566 3566 3567 3568 3568 3569 3571 3758 3837", "B3LYP-D4_atoms_Å": "Co 0.000 0.000 0.000; N 0.914 0.168 1.967; H 1.841 0.597 1.911; H 0.370 0.742 2.615; H 1.044 -0.740 2.421; N -0.820 -1.978 0.361; H -1.531 -2.219 -0.334; H -1.277 -2.040 1.275; H -0.124 -2.727 0.338; N 0.764 1.966 -0.584; H 0.023 2.648 -0.766; H 1.322 1.917 -1.440; H 1.369 2.379 0.129; N 1.837 -0.941 -0.738; H 2.632 -0.297 -0.763; H 2.118 -1.720 -0.138; H 1.745 -1.326 -1.681; N -1.871 0.915 0.619; H -2.597 0.824 -0.096; H -2.248 0.481 1.466; H -1.786 1.913 0.823; O -0.926 -0.162 -2.060; H -0.389 -0.633 -2.716; H -1.143 0.686 -2.478", "forms_compared_with_outer_waters": {"about": "Each is from its own search, and as DFT left it. Their free energies are by ωB97M-V and the learned potential's vibrations, and are unsure by about 10 kJ/mol. ", "forms": [{"form": "[Co(NH₃)₅(H₂O)]²⁺", "spin": "quartet", "shape": "octahedral", "donors": {"NH₃": 5, "H₂O": 1}, "free_energy_kJ_per_mol": 0}, {"form": "[Co(NH₃)₅(H₂O)]²⁺", "spin": "doublet", "shape": "octahedral", "donors": {"NH₃": 5, "H₂O": 1}, "free_energy_kJ_per_mol": 26}]}, "its_clusters_with_outer_waters": [{"hydrogen_bonds_given_to_the_outer_waters": 7, "hydrogen_bonds_taken_from_them": 1, "ωB97M-V_charge_on_them_e": 0.21, "B3LYP-D4_bonds_to_the_centre_Å": {"NH₃": [2.176, 2.183, 2.183, 2.189, 2.195], "H₂O": [2.242]}, "ωB97M-V_chemical_potential_less_that_with_no_outer_waters_kJ_per_mol": 19.6}], "the_first_cluster's_B3LYP-D4_atoms_Å": "Co 0.000 0.000 0.000; N 0.725 1.407 1.493; H 1.127 0.938 2.311; H 1.451 2.020 1.118; H -0.014 2.018 1.847; N 0.197 -1.659 1.414; H 0.178 -2.562 0.937; H -0.567 -1.668 2.096; H 1.066 -1.622 1.949; N -0.203 1.557 -1.517; H -1.121 1.543 -1.966; H 0.495 1.448 -2.261; H -0.082 2.497 -1.135; N 2.057 -0.411 -0.647; H 2.744 -0.132 0.056; H 2.204 -1.410 -0.810; H 2.308 0.063 -1.519; N -2.096 0.216 0.570; H -2.735 -0.133 -0.146; H -2.310 -0.283 1.437; H -2.347 1.195 0.729; O -0.751 -1.433 -1.552; H -0.131 -1.604 -2.298; H -1.544 -1.030 -1.991; O 0.422 2.173 4.955; H 0.827 2.966 4.573; H 0.987 1.421 4.644; O -2.269 -3.306 -0.235; H -1.617 -2.743 -0.718; H -2.088 -4.213 -0.523; O -2.985 -0.454 -2.740; H -3.213 0.476 -2.506; H -3.646 -1.032 -2.285; O -3.620 2.159 -2.086; H -3.105 2.817 -2.578; H -3.445 2.362 -1.153; O 0.670 -1.606 -3.904; H -0.155 -1.454 -4.436; H 1.080 -2.408 -4.262; O -1.680 -0.965 -5.090; H -2.243 -0.806 -4.293; H -2.143 -1.645 -5.602; O 1.805 -0.016 4.052; H 1.249 -0.768 4.383; H 2.679 -0.145 4.450; O -2.027 1.615 3.881; H -1.137 1.864 4.241; H -2.088 2.060 3.023; O 0.100 -1.952 4.936; H 0.325 -2.834 4.600; H -0.722 -1.695 4.447; O 2.013 0.767 -3.550; H 1.589 -0.092 -3.785; H 2.363 1.118 -4.381; O -4.540 -2.238 -1.358; H -5.081 -1.851 -0.653; H -3.781 -2.673 -0.894; O -2.078 -1.074 3.522; H -2.091 -0.092 3.672; H -2.930 -1.398 3.850"}], "run_times": ["a search by a learned potential (OrbMol-v2, with a cheap continuum), with single points by B3LYP-D4 in C-PCM water in PySCF, 8 runs (23 to 24 atoms): 134 to 213 s each on 16 vCPUs (AMD EPYC).", "relaxation of the likeliest forms by B3LYP-D4 in C-PCM water, in PySCF, 8 runs (23 to 24 atoms): 663 to 1,193 s each on 8 vCPUs (AMD EPYC, Intel Xeon).", "a search by a learned potential (OrbMol-v2, with a cheap continuum), with single points and forces by B3LYP-D4 in C-PCM water in PySCF, 4 runs (23 to 24 atoms): 164 to 262 s each on 16 vCPUs (AMD EPYC, Intel Xeon).", "a search by a learned potential (OrbMol-v2, with a cheap continuum), with single points by B3LYP-D4 in C-PCM water in PySCF, 2 runs (3 to 4 atoms): 18 to 19 s each on 8 vCPUs (AMD EPYC, Intel Xeon).", "relaxation of the likeliest forms by B3LYP-D4 in C-PCM water, in PySCF, 2 runs (3 to 4 atoms): 17 to 23 s each on 4 vCPUs (AMD EPYC).", "vibrations by B3LYP-D4 in C-PCM water, in PySCF, 2 runs (3 to 4 atoms): 5 to 7 s each on 4 vCPUs (AMD EPYC).", "def2-TZVPD single points in PySCF, in four functionals in SMD water, and in ωB97M-V also in C-PCM and a vacuum, 17 runs (3 to 24 atoms): 11 to 1,113 s each on 4 vCPUs (AMD EPYC, Intel Xeon).", "vibrations by B3LYP-D4 in C-PCM water, in PySCF, 6 runs (17 to 24 atoms): 226 to 812 s each on 16 vCPUs (AMD EPYC).", "a search of outer waters by a learned potential (OrbMol-v2, with a cheap continuum), 8 runs (40 to 60 atoms): 514 to 1,452 s each on 32 vCPUs (AMD EPYC).", "relaxation with outer waters by B3LYP-D4 in C-PCM water, in PySCF, 8 runs (40 to 60 atoms): 252 to 4,409 s each on 16 vCPUs (AMD EPYC, Intel Xeon).", "def2-TZVPD single points in PySCF, in three functionals in SMD water, 5 runs (53 to 60 atoms): 1,464 to 1,745 s each on 16 vCPUs (AMD EPYC, Intel Xeon).", "vibrations with outer waters by B3LYP-D4 in C-PCM water, in PySCF, 11 runs (40 to 60 atoms): 763 to 1,965 s each on 32 vCPUs (AMD EPYC, Intel Xeon).", "def2-TZVPD single points in PySCF, in three functionals in SMD water, 3 runs (40 atoms): 663 to 699 s each on 8 vCPUs (AMD EPYC)."]}